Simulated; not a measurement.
{"formula": "Ba2AgInO4", "space_group": "P4/mmm", "property": "Bader charges", "method": {"name": "r²SCAN, with Bader's analysis of the density", "program": "our DFT code", "known_error": "In our tests on over 100 crystals, our DFT code's and VASP's mean charges of an element differed by 0.01 e in the median, and by about 0.3 e at most, in perchlorates, where our DFT code's match a calculation with all the electrons."}, "notes": ["Sites are numbered by element in the order of the structure's list, and are given only where an element's atoms differ by 0.05 e or more.", "A Bader charge is not an oxidation state: in a salt it's usually smaller, and in an alloy it also counts how the atoms share the space.", "Our own script averages the atoms' charges, and gives any maximum of the density on a bond between two like atoms of a non-metal or metalloid to those atoms.", "The remaining notes are on the crystal's structure and ground state.", "r²SCAN puts Cu's and Ag's filled d levels too high, so such a compound's gap is typically 0.8 to 1.5 eV too narrow, and can close."], "values": {"mean_charges_e": {"Ag": 0.29, "Ba": 1.54, "In": 1.96, "O": -1.34}, "charges_of_unlike_sites_e": {"O1": -1.38, "O2": -1.3}, "mean_basin_volumes_Å3": {"Ag": 30.6, "Ba": 25.5, "In": 10.8, "O": 14.1}}, "structure": {"cell": {"a": 4.161, "c": 8.592}, "sites": [["Ag", "1a", 0, 0, 0], ["Ba", "2h", 0.5, 0.5, 0.2795], ["In", "1b", 0, 0, 0.5], ["O", "2e", 0, 0.5, 0.5], ["O", "2g", 0, 0, 0.2347]], "relaxed_in": "r²SCAN", "starting_structure": "a calculated one, made by putting other elements into a structure from the Materials Project or the Crystallography Open Database and relaxing it with the learned potential PET-OMat"}, "ground_state": {"method": "r²SCAN", "program": "our DFT code", "energy_above_hull_meV_per_atom": 14, "magnetic_order": "none"}, "run_times": {"this_property": ["Our DFT code, r²SCAN single point with Bader charges (8 atoms, 294 k-points): 10 s on 4 vCPUs (AMD EPYC)."]}}